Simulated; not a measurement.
{"series": "Scattering at the faces of Ir (fcc), with one adsorbed O in the cell", "what_changes": "the face", "about": "These values are gathered from the members' own records, and the series may have further members that aren't given here. A pair of members is compared in the methods that have both. The methods disagree on it if two put it in opposite orders, each by more than any stated margin, and it's otherwise too close to tell if one is within that margin. Signs are counted likewise. A percentage is null where the mean size is within the margin. Agreement between methods doesn't show that they're right.", "quantities": [{"quantity": "the defect's cross-section, in Å²", "methods_and_checks": ["Plane-wave PAW DFT in the DFT code gave the probabilities with which the face reflects each Bloch state at the Fermi level of a half-infinite crystal into each other one. Boltzmann's equation then gave what that costs a current along the face, with the crystal's own band velocities and one mean free path for all states. Nothing is fitted. Structures were relaxed in r²SCAN (with rVV10 under a sheet), in cells about 1 nm wide, but for steps and ordered layers. A learned potential first relaxed any defects and roughness, and annealed or melted any cover that was laid at random, which may have ordered. All methods share those structures. Faces and their endings were chosen by their geometry, and not by their energies. drift_lost is 0 for a face that keeps every electron's velocity along it, and 1 for a diffuse one, and it passes 1 where electrons are turned back. One minus it is the specularity that gives a thick film the same resistivity under Fuchs' boundary condition on this crystal's own Fermi surface. That isn't the one that the free-electron formula would fit, nor the share that keeps its wavevector. The added resistivity times the thickness is for one such face on a film that is much thicker than the mean free path, and doesn't depend on that path. Both are means over the current's directions in the face, unless one is named. A point defect's cross-section is the rise in drift_lost over the flat bare face's, times the area for each defect. The atoms are frozen. Left out are roughness on scales beyond the cell, any conduction by surface states or by a covering layer itself, collisions while an electron lingers at the face, and a thin film's own quantised bands. This method missed its lab check. The main method differed from 14 measured rises in resistivity of thin single-crystal films, of 6 elemental metals, by a factor of 1.8 on average (all too low), with a guessed roughness or cover and the other face diffuse. In the one magnet it was over fourfold too low. It differed from 12 measured effects of covering or roughening a face by a factor of 2.0 on average, and on differences between one metal's covers did hardly better than predicting none. Nearly all of those measurements are from one laboratory. No compound has a firm check. Earlier calculations of scattering at faces missed too. For adsorbates in eight small cells, a cutoff of 570 eV, a thicker slab and a denser self-consistent mesh each moved drift_lost by at most 1.5%, four times the summed k-points by at most 3% (but one bare face's by 7%), and a deeper and finer relaxation by at most 6%. Cells 1.5 times as wide moved it by at most 3% for four rough faces and by +13% for an oxidised one, and raised four lone adsorbates' cross-sections by 0 to 23%. A smearing of 0.2 eV can itself change a face's reflections. Quantum wave packets, in tight-binding models fitted to DFT, were run on wide unrelaxed films 4 to 10 nm thick, with a lifetime of 15 fs. Their rise over the bulk's resistivity was the following multiple of this model's for the same finite film: 1.07 to 1.4 for rough Cu(111) and Cu(100), 1.4 to 1.6 for rough Rh(111), 1.6 to 2.4 for rough Mo(100), 0.8 to 0.9 for flat Cu(111), 1.2 to 1.3 for flat Rh(111), and 1.6 to 1.9 for flat Mo(100). On flat Cu(100) they gave a rise of 2 to 4%, where this model gives under 0.5%."], "members": [{"member": "Ir(111)", "note": "It has one in each 102 Å².", "r²SCAN": 20.4, "PBEsol": 18.5, "LAK": 22.7, "PBEsol+SOC": 18.0}, {"member": "Ir(100)", "note": "It has one in each 118 Å².", "r²SCAN": 21.0, "PBEsol": 20.7, "LAK": 20.8, "PBEsol+SOC": 23.0}, {"member": "Ir(110)", "note": "It has one in each 125 Å².", "r²SCAN": 12.2, "PBEsol": 11.6, "LAK": 13.6, "PBEsol+SOC": 14.9}], "agreement": {"margin": 1.5, "all methods": {"on_each_member's_sign": {"agree": 3, "disagree": 0}, "on_each_pair's_order": {"agree": 2, "disagree": 1}}, "PBEsol against r²SCAN": {"on_each_member's_sign": {"agree": 3, "disagree": 0}, "on_each_pair's_order": {"agree": 2, "disagree": 0, "too_close_to_tell": 1}, "mean_difference": -0.933, "mean_absolute_difference_as_percent_of_the_mean_size": 5.2, "mean_absolute_difference_in_changes_between_members_as_percent_of_their_mean_size": 18.2}, "LAK against r²SCAN": {"on_each_member's_sign": {"agree": 3, "disagree": 0}, "on_each_pair's_order": {"agree": 2, "disagree": 0, "too_close_to_tell": 1}, "mean_difference": 1.17, "mean_absolute_difference_as_percent_of_the_mean_size": 7.3, "mean_absolute_difference_in_changes_between_members_as_percent_of_their_mean_size": 28.4}, "PBEsol+SOC against r²SCAN": {"on_each_member's_sign": {"agree": 3, "disagree": 0}, "on_each_pair's_order": {"agree": 2, "disagree": 0, "too_close_to_tell": 1}, "mean_difference": 0.767, "mean_absolute_difference_as_percent_of_the_mean_size": 13.2, "mean_absolute_difference_in_changes_between_members_as_percent_of_their_mean_size": 58.0}}}, {"quantity": "the rise in resistivity times thickness for one defect on each nm², in µΩ cm nm", "methods_and_checks": ["Plane-wave PAW DFT in the DFT code gave the probabilities with which the face reflects each Bloch state at the Fermi level of a half-infinite crystal into each other one. Boltzmann's equation then gave what that costs a current along the face, with the crystal's own band velocities and one mean free path for all states. Nothing is fitted. Structures were relaxed in r²SCAN (with rVV10 under a sheet), in cells about 1 nm wide, but for steps and ordered layers. A learned potential first relaxed any defects and roughness, and annealed or melted any cover that was laid at random, which may have ordered. All methods share those structures. Faces and their endings were chosen by their geometry, and not by their energies. drift_lost is 0 for a face that keeps every electron's velocity along it, and 1 for a diffuse one, and it passes 1 where electrons are turned back. One minus it is the specularity that gives a thick film the same resistivity under Fuchs' boundary condition on this crystal's own Fermi surface. That isn't the one that the free-electron formula would fit, nor the share that keeps its wavevector. The added resistivity times the thickness is for one such face on a film that is much thicker than the mean free path, and doesn't depend on that path. Both are means over the current's directions in the face, unless one is named. A point defect's cross-section is the rise in drift_lost over the flat bare face's, times the area for each defect. The atoms are frozen. Left out are roughness on scales beyond the cell, any conduction by surface states or by a covering layer itself, collisions while an electron lingers at the face, and a thin film's own quantised bands. This method missed its lab check. The main method differed from 14 measured rises in resistivity of thin single-crystal films, of 6 elemental metals, by a factor of 1.8 on average (all too low), with a guessed roughness or cover and the other face diffuse. In the one magnet it was over fourfold too low. It differed from 12 measured effects of covering or roughening a face by a factor of 2.0 on average, and on differences between one metal's covers did hardly better than predicting none. Nearly all of those measurements are from one laboratory. No compound has a firm check. Earlier calculations of scattering at faces missed too. For adsorbates in eight small cells, a cutoff of 570 eV, a thicker slab and a denser self-consistent mesh each moved drift_lost by at most 1.5%, four times the summed k-points by at most 3% (but one bare face's by 7%), and a deeper and finer relaxation by at most 6%. Cells 1.5 times as wide moved it by at most 3% for four rough faces and by +13% for an oxidised one, and raised four lone adsorbates' cross-sections by 0 to 23%. A smearing of 0.2 eV can itself change a face's reflections. Quantum wave packets, in tight-binding models fitted to DFT, were run on wide unrelaxed films 4 to 10 nm thick, with a lifetime of 15 fs. Their rise over the bulk's resistivity was the following multiple of this model's for the same finite film: 1.07 to 1.4 for rough Cu(111) and Cu(100), 1.4 to 1.6 for rough Rh(111), 1.6 to 2.4 for rough Mo(100), 0.8 to 0.9 for flat Cu(111), 1.2 to 1.3 for flat Rh(111), and 1.6 to 1.9 for flat Mo(100). On flat Cu(100) they gave a rise of 2 to 4%, where this model gives under 0.5%."], "members": [{"member": "Ir(111)", "note": "It has one in each 102 Å².", "r²SCAN": 1.2, "PBEsol": 1.09, "LAK": 1.34, "PBEsol+SOC": 1.12}, {"member": "Ir(100)", "note": "It has one in each 118 Å².", "r²SCAN": 1.56, "PBEsol": 1.52, "LAK": 1.56, "PBEsol+SOC": 1.77}, {"member": "Ir(110)", "note": "It has one in each 125 Å².", "r²SCAN": 0.85, "PBEsol": 0.8, "LAK": 0.96, "PBEsol+SOC": 1.09}], "agreement": {"margin": 0.2, "all methods": {"on_each_member's_sign": {"agree": 3, "disagree": 0}, "on_each_pair's_order": {"agree": 2, "disagree": 0, "too_close_to_tell": 1}}, "PBEsol against r²SCAN": {"on_each_member's_sign": {"agree": 3, "disagree": 0}, "on_each_pair's_order": {"agree": 3, "disagree": 0}, "mean_difference": -0.0667, "mean_absolute_difference_as_percent_of_the_mean_size": 5.5, "mean_absolute_difference_in_changes_between_members_as_percent_of_their_mean_size": 9.9}, "LAK against r²SCAN": {"on_each_member's_sign": {"agree": 3, "disagree": 0}, "on_each_pair's_order": {"agree": 3, "disagree": 0}, "mean_difference": 0.0833, "mean_absolute_difference_as_percent_of_the_mean_size": 6.9, "mean_absolute_difference_in_changes_between_members_as_percent_of_their_mean_size": 19.7}, "PBEsol+SOC against r²SCAN": {"on_each_member's_sign": {"agree": 3, "disagree": 0}, "on_each_pair's_order": {"agree": 2, "disagree": 0, "too_close_to_tell": 1}, "mean_difference": 0.123, "mean_absolute_difference_as_percent_of_the_mean_size": 14.7, "mean_absolute_difference_in_changes_between_members_as_percent_of_their_mean_size": 45.1}}}]}